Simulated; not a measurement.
{"formula": "RbNa2VO4", "space_group": "I-42m", "property": "effective masses", "method": {"name": "r²SCAN without spin–orbit coupling or phonons, as the bare bands' conductivity masses, averaged over each edge's carriers at 300 K", "program": "The DFT code and BoltzTraP2 26.3.1", "known_error": "We have no test on bands as narrow as its holes', whose masses depend strongly on the functional, and whose real carriers often hop as small polarons, while in our tests the electrons' masses of 12 semiconductors were 8% off HSE06's."}, "notes": ["A carrier's mass is the harmonic mean over directions.", "The distance to the next band is the least at one k-point, among the states within 0.1 eV of the edge.", "Coordinates of k are in the reciprocal axes of the conventional cell.", "The remaining notes are on the crystal's structure and ground state.", "In a chromate or an alkali metal's vanadate, the gap in r²SCAN can be too wide, as four were by 15 to 23% in our tests."], "structure": {"cell": {"a": 5.791, "c": 7.457}, "sites": [["Rb", "2a", 0, 0, 0], ["Na", "4d", 0, 0.5, 0.25], ["V", "2b", 0, 0, 0.5], ["O", "8i", 0.1715, 0.1715, 0.3673]], "relaxed_in": "r²SCAN", "starting_structure": "a calculated one from the Alexandria database"}, "values": {"electron_mass_mₑ": 2.5, "electron_masses_by_direction_mₑ": {"in the ab plane": 2.5, "along c": 2.6}, "electron_density_of_states_mass_mₑ": 2.4, "effective_density_of_conduction_states_at_300_K_per_cm3": 9.3e+19, "conduction_bottom_at": "zone-boundary point k = (0, 0, 1)", "distance_to_the_next_conduction_band_eV": 0.09, "hole_mass_mₑ": 6.7, "hole_masses_by_direction_mₑ": {"in the ab plane": 5.4, "along c": 13}, "hole_density_of_states_mass_mₑ": 14, "effective_density_of_valence_states_at_300_K_per_cm3": 1.3e+21, "valence_top_at": "zone-boundary point k = (0.5, 0.5, 0)", "distance_to_the_next_valence_band_eV": 0.0}, "ground_state": {"method": "r²SCAN", "program": "dft", "energy_above_hull_meV_per_atom": 8, "magnetic_order": "none"}, "run_times": {"this_property": ["r²SCAN single point with band energies, 2 runs (8 atoms, 75 k-points): 5 s (bands at 50 k-points) and 10 s (bands at 129 k-points) on 4 vCPUs (AMD EPYC).", "r²SCAN single point with band energies, 3 runs (8 atoms, 75 k-points): from 5 s to 13 s (both of those: bands at 320 k-points) on 16 vCPUs, summing to 29 s.", "BoltzTraP2, band interpolation and Boltzmann transport (8 atoms, 5 bands, 398 irreducible k-points): 6 s on 4 vCPUs (Intel Xeon).", "Together these used 9.1 vCPU-minutes."]}}